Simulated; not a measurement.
{"formula": "HgZnTe2", "space_group": "P-4m2", "property": "point defect", "of": {"defect": "Te on Zn's site"}, "method": {"name": "r²SCAN+rVV10 supercell at one k-point, searched from several starting structures in PBEsol, corrected for its size, and set against HSE06's band edges", "program": "VASP 6.6.1, with our DFT code for the band edges and the permittivity, and pydefect 0.10.1 for the correction"}, "notes": ["The remaining notes are on the crystal's structure and ground state.", "The ground state's two gaps alone don't show whether spin–orbit coupling has inverted the bands.", "Without spin–orbit coupling, a narrow gap in r²SCAN+rVV10 of a compound of Sb, Te, Hg or Tl can be too wide as well as too narrow.", "With spin–orbit coupling a gap in r²SCAN+rVV10 is usually too narrow, unless the bands are inverted, so it needn't be nearer the real one than the gap without."], "caution": "Some of these results are doubtful; see the notes after them.", "structure": {"cell": {"a": 4.439, "c": 6.341}, "sites": [["Hg", "1a", 0, 0, 0], ["Zn", "1c", 0.5, 0.5, 0.5], ["Te", "2g", 0, 0.5, 0.2717]], "relaxed_in": "r²SCAN+rVV10", "starting_structure": "a calculated one from the Materials Project"}, "values": {"host_band_gap_eV": 0.97, "stable_charges": [2, 1, 0], "further_charges_may_be_stable": true, "transition_levels": [{"charges": "+2/+1", "above_valence_band_eV": 0.01, "below_conduction_band_eV": 0.96}, {"charges": "+1/0", "above_valence_band_eV": 0.25, "below_conduction_band_eV": 0.72}], "formation_energy_with_fermi_level_at_valence_band_top_eV": {"+2": 1.15, "+1": 1.16, "0": 1.41}, "formation_energy_with_fermi_level_in_mid_gap_eV": 1.41, "growth_for_these_energies": {"favours_the_defect": "most", "chemical_potentials_from_elements_at_0_K_eV": {"Te": 0.0, "Zn": -1.07}, "in_equilibrium_with": ["the phases into which the crystal would decompose, in its place", "elemental Te", "solid ZnTe from the Materials Project"]}, "opposite_growth": {"chemical_potentials_from_elements_at_0_K_eV": {"Te": -0.32, "Zn": -0.75}, "in_equilibrium_with": ["the phases into which the crystal would decompose, in its place", "elemental Hg", "solid HgTe from the Materials Project", "solid ZnTe from the Materials Project"], "adds_to_formation_energy_eV": 0.65}, "unpaired_electrons": {"+2": 0, "+1": 1, "0": 0}, "capture_of_a_carrier": {"charge_before": 1, "captures": "electron", "zero_phonon_line_eV": 0.72, "relaxation_energy_eV": 0.37, "mean_phonon_energy_meV": 13, "huang_rhys_factor": 28.9, "classical_barrier_to_nonradiative_capture_eV": 0.08, "emission_peak_if_radiative_eV": 0.35, "emission_width_at_300_K_eV": 0.33}}, "ground_state": {"method": "r²SCAN+rVV10", "program": "our DFT code", "energy_above_hull_meV_per_atom": 11, "magnetic_order": "none"}, "notes_on_the_results": {"notes": ["Charges from +4 to 0 were calculated, in a supercell of 48 atoms whose images lie 11.8 Å apart. There, at one mean-value k-point, away from Γ, VASP relaxed 17 defect structures with PBEsol, and then, with r²SCAN+rVV10, the best at each charge that the defect held. A relaxation stops, often at its first step in the second functional, once it is predicted to gain under 4 meV more in the first or 8 meV in the second, and that gain is counted. One that runs out of steps may have up to 50 meV left. The size correction (after Kumagai and Oba) uses a static permittivity of 14.2 to 17.1 by axis. Across a direct gap of only 0.54 eV that permittivity may be too large, and so the correction too small.", "Aligned by the mean electrostatic potential, HSE06's valence-band top lies 0.22 eV below r²SCAN+rVV10's, and its conduction-band bottom 0.24 eV above r²SCAN+rVV10's, whose gap is 0.51 eV with the supercell's settings. These values leave out spin–orbit coupling, which narrows the ground state's gap by 0.25 eV. Unless it is said below, a deep level stays put while those edges move, so its depth changes by that edge's shift.", "At a charge of +2, it has 4 Te at 2.92 to 2.97 Å, where Zn had 4 Te at 2.65 Å. At a charge of +1, with one unpaired electron and 77% of the atoms' spin on two Te, it has 4 Te at 2.85 to 3.34 Å, where Zn had 4 Te at 2.65 Å, and lies 0.7 Å off the site. At a charge of 0, it has 3 Te at 2.84 to 2.96 Å, where Zn had 4 Te at 2.65 Å (of which 1 Te is now 3.62 Å away), and lies 1.0 Å off the site.", "These energies put the crystal 11 meV per atom above its competing phases of other formulas, which is within the functional's error, so it is taken as level with them, which narrows the chemical potentials' range or fixes them.", "At a charge of +1 the defect can capture an electron from the conduction-band bottom, which frees 0.72 eV. The atoms then move, by 7.6 amu^½ Å in mass-weighted distance, and give 0.37 eV to phonons, so the emission peaks at 0.35 eV. Of that relaxation, 0.06 eV is the correction for the cell's size, mostly for the ions' polarisation beyond it. The motion and its forces are only those within the cell. By the forces that set off that motion, the phonons' mean energy is 13 meV, and so the Huang–Rhys factor is 29. That makes the band 0.16 eV wide at half its height in the cold, and 0.33 eV at 300 K. The two states' parabolas cross 0.08 eV up, which is the classical barrier to capture without light. Any error in HSE06's gap passes into these energies. Stiff modes rule the phonons' mean energy, so the Huang–Rhys factor is a lower bound. In our tests in GaN, this method's emission peaks were 0.15 to 0.9 eV too low.", "No run was made at a negative charge, since the search stops where PBEsol shows no level of the defect's own for more electrons, so such a state isn't ruled out. That near the valence-band top, and at so high a charge, (+2/+1) may not lie in the gap at all, given the error of the correction for the cell's size.", "The level (+2/+1) lies inside r²SCAN's own valence band, and would leave the gap if it moved with that edge to HSE06's. The charge +1 is stable by only 0.12 eV, which is within this method's error, so it may not be stable at all. Only the nearest neighbours are listed, so longer bonds may be left out.", "The remaining notes are on the crystal's structure and ground state.", "Another structure of this formula, one built by analogy in space group I-42d, lies 8 meV per atom below the crystal."], "on_the_method": {"known_error": "This sort of defect wasn't checked systematically, but donors' levels deeper than 0.1 eV were 0.4 eV from measured ones on average, and anion vacancies' 0.6 eV; formation energies were 0.5 eV off for Schottky and Frenkel pairs, nearly all in halides, and a like calculation of neutral oxygen vacancies was 0.8 eV off."}}, "run_times": {"this_property": ["Our DFT code, r²SCAN single point, 2 runs (4 atoms): 7 s (72 k-points) and 8 s (294 k-points) on 4 vCPUs (AMD EPYC).", "Our DFT code, r²SCAN single point with band energies, 2 runs (4 atoms, 245 k-points): 7 s (bands at 3 k-points) and 15 s (bands at 100 k-points) on 4 vCPUs (AMD EPYC).", "Our DFT code, HSE06 single point (4 atoms, 108 k-points): 26 s on 16 vCPUs (Intel Xeon).", "Our DFT code, r²SCAN single point with band energies (4 atoms, 245 k-points, bands at 4 k-points): 8 s on 4 vCPUs (Intel Xeon).", "Our DFT code, r²SCAN DFPT Γ-point phonons, permittivity and Born charges with their ground state (4 atoms, 294 k-points, further k-points of its own for the field's response): 88 s on 16 vCPUs (Intel Xeon).", "pydefect, finite-size charge corrections, 16 runs: 2 to 4 s each on 4 vCPUs, summing to 49 s.", "Its runs, timed or not, include those on the perfect crystal, and any on an element, but not those behind its hull of competing phases."]}}